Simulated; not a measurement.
{"formula": "TiPt3Zn2", "space_group": "P4/mmm", "property": "a calculation that gave no result", "of": {"calculation": "magnetocrystalline anisotropy", "settings": {"functional": "r2SCAN", "self-consistent": false}}, "method": {"name": "magnetocrystalline anisotropy, for the crystal as relaxed in r²SCAN", "program": "dft"}, "notes": ["The remaining notes are on the crystal's structure and ground state.", "r²SCAN can give a metal moments that are too large, or that the real one lacks, and can choose the wrong order."], "caution": "The crystal's structure or ground state is in some doubt; see the notes after the results.", "structure": {"cell": {"a": 2.861, "c": 10.678}, "sites": [["Ti", "1a", 0, 0, 0], ["Pt", "1d", 0.5, 0.5, 0.5], ["Pt", "2h", 0.5, 0.5, 0.1733], ["Zn", "2g", 0, 0, 0.3398]], "relaxed_in": "r²SCAN", "starting_structure": "a calculated one from the Alexandria database"}, "ground_state": {"method": "r²SCAN", "program": "dft", "energy_above_hull_meV_per_atom": 38, "magnetic_order": "antiferromagnetic", "kind_of_order_is_decided_in_this_method": false}, "notes_on_the_results": {"notes": ["The anisotropy is not settled, since the spins' response to spin–orbit coupling could not be solved.", "The remaining notes are on the crystal's structure and ground state.", "The magnetic order is undecided, since the lowest states are too close to rank with confidence."]}, "run_times": {"this_calculation": ["r²SCAN single point with force-theorem magnetic anisotropy, stopped by an error (12 atoms, 242 k-points, spin-polarised): 33 s on 16 vCPUs (AMD EPYC)."]}}